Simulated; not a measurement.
{"formula": "Ti2S", "space_group": "Pnnm", "property": "phonon spectrum", "method": {"name": "harmonic phonons by finite displacements in r²SCAN", "program": "The DFT code for the forces and phonopy 4.13 for the interpolation, with our own scripts for the force constants and sums", "known_error": "In our tests on crystals that r²SCAN makes metals without moments, the entropy at 298 K was typically 2% from the measured one and at worst 13% too low (13 crystals), the highest optical frequency at Γ, without any longitudinal shift, typically 4% and at worst 14% (14), and the zone's boundary wasn't tested."}, "notes": ["The force constants are from frozen waves at 8 distinct wavevectors, on a superlattice that is at least 6 Å across.", "The electrons are smeared by 0.15 eV, which weakens any anomaly that comes from the Fermi surface.", "On a superlattice under 10 Å across the displacements may be off by 5% or more, since it has few of the long waves on which they rest.", "The sums over the modes are given whether or not the crystal survives to each temperature, and leave out anharmonicity, thermal expansion and the electrons' part.", "The k-points can move a metal's low modes far: in our tests a denser mesh raised one by half in one metal, and made a large imaginary one real in another.", "An instability that the Fermi surface causes between the calculated wavevectors could be missed, as could a weak one to a uniform strain.", "The Debye temperature is that of a Debye spectrum with the same mean frequency, and can lie far from the usual one, which rests on the sound waves.", "The dispersion's lines are in the reciprocal axes of the conventional cell, and run from Γ up to the wave that doubles the primitive cell. A point with * is interpolated, which is least sure for the lowest branches, and can make a real mode imaginary. On a superlattice under 10 Å across, a low mode with * can be off by half or more, as one was in our test of HfVGe. Only the lowest and the highest modes are listed, and … stands for the rest.", "Wavevectors q are in the reciprocal axes of the conventional cell."], "caution": "The crystal's structure or ground state is in some doubt; see the notes after the results.", "values": {"has_imaginary_modes": false, "highest_frequency_cm-1": 421, "optical_frequencies_at_gamma_cm-1": [72, 93, 108, 110, 114, 114, 129, 137, 139, 143, 150, 153, 154, 157, 159, 166, 166, 171, 174, 175, 175, 179, 187, 188, 190, 193, 202, 205, 209, 211, 211, 215, 217, 219, 221, 224, 225, 230, 230, 234, 234, 236, 237, 240, 240, 241, 244, 249, 250, 255, 258, 258, 259, 260, 261, 265, 266, 267, 271, 272, 280, 280, 282, 284, 286, 286, 290, 294, 297, 297, 299, 303, 306, 320, 321, 326, 326, 338, 338, 339, 341, 345, 347, 349, 350, 354, 357, 357, 358, 365, 367, 371, 374, 377, 379, 380, 380, 391, 393, 394, 395, 399, 401, 403, 405], "frequencies_at_zone_boundary_cm-1": {"q = (0, 1/2, 0)": [43, 43, 58, 58, 87, 87, 108, 108, 128, 128, 137, 137, 138, 138, 142, 142, 161, 161, 168, 168, 169, 169, 185, 185, 185, 185, 196, 196, 196, 196, 205, 205, 212, 212, 212, 212, 222, 222, 226, 226, 229, 229, 231, 231, 239, 239, 243, 243, 244, 244, 248, 248, 252, 252, 260, 260, 261, 261, 266, 266, 270, 270, 274, 274, 276, 276, 283, 283, 292, 292, 295, 295, 296, 296, 305, 305, 322, 322, 325, 325, 338, 338, 340, 340, 347, 347, 349, 349, 355, 355, 357, 357, 368, 368, 371, 371, 377, 377, 380, 380, 392, 392, 395, 395, 400, 400, 405, 405], "q = (1/2, 0, 0)": [53, 53, 68, 68, 109, 109, 111, 111, 120, 120, 126, 126, 137, 137, 137, 137, 154, 154, 176, 176, 178, 178, 180, 180, 186, 186, 194, 194, 197, 197, 198, 198, 203, 203, 210, 210, 218, 218, 219, 219, 228, 228, 235, 235, 236, 236, 240, 240, 247, 247, 250, 250, 251, 251, 261, 261, 267, 267, 272, 272, 274, 274, 274, 274, 276, 276, 288, 288, 296, 296, 296, 296, 296, 296, 304, 304, 318, 318, 325, 325, 336, 336, 341, 341, 347, 347, 350, 350, 357, 357, 360, 360, 367, 367, 374, 374, 378, 378, 379, 379, 386, 386, 388, 388, 405, 405, 406, 406], "q = (1/2, 1/2, 0)": [82, 82, 82, 82, 85, 85, 94, 94, 119, 119, 129, 129, 139, 139, 140, 140, 164, 164, 167, 167, 172, 172, 180, 180, 188, 188, 189, 189, 192, 192, 198, 198, 202, 202, 215, 215, 218, 218, 224, 224, 228, 228, 237, 237, 243, 243, 246, 246, 248, 248, 248, 248, 254, 254, 256, 256, 266, 266, 266, 266, 269, 269, 274, 274, 277, 277, 284, 284, 295, 295, 297, 297, 298, 298, 305, 305, 320, 320, 324, 324, 336, 336, 340, 340, 347, 347, 350, 350, 357, 357, 359, 359, 371, 371, 371, 371, 379, 379, 379, 379, 385, 385, 388, 388, 405, 405, 406, 406], "q = (1/2, 0, 1/2)": [159, 159, 168, 168, 177, 177, 184, 184, 186, 186, 187, 187, 192, 192, 196, 196, 198, 198, 199, 199, 204, 204, 209, 209, 209, 209, 211, 211, 214, 214, 215, 215, 223, 223, 224, 224, 230, 230, 231, 231, 237, 237, 237, 237, 239, 239, 245, 245, 251, 251, 252, 252, 253, 253, 258, 258, 259, 259, 264, 264, 266, 266, 267, 267, 269, 269, 277, 277, 280, 280, 283, 283, 304, 304, 305, 305, 317, 317, 320, 320, 333, 333, 334, 334, 354, 354, 360, 360, 364, 364, 366, 366, 371, 371, 373, 373, 382, 382, 386, 386, 399, 399, 400, 400, 416, 416, 421, 421], "q = (1/2, 1/2, 1/2)": [160, 160, 168, 168, 176, 176, 183, 183, 186, 186, 187, 187, 192, 192, 194, 194, 197, 197, 201, 201, 203, 203, 204, 204, 209, 209, 212, 212, 216, 216, 220, 220, 223, 223, 225, 225, 230, 230, 230, 230, 233, 233, 237, 237, 241, 241, 244, 244, 248, 248, 254, 254, 255, 255, 258, 258, 259, 259, 261, 261, 266, 266, 269, 269, 272, 272, 275, 275, 281, 281, 283, 283, 302, 302, 306, 306, 316, 316, 322, 322, 334, 334, 334, 334, 354, 354, 361, 361, 364, 364, 366, 366, 371, 371, 372, 372, 382, 382, 386, 386, 399, 399, 400, 400, 417, 417, 420, 420], "q = (0, 0, 1/2)": [164, 164, 166, 166, 177, 177, 184, 184, 186, 186, 188, 188, 190, 190, 196, 196, 198, 198, 198, 198, 201, 201, 206, 206, 207, 207, 212, 212, 213, 213, 219, 219, 220, 220, 227, 227, 229, 229, 233, 233, 238, 238, 239, 239, 240, 240, 247, 247, 248, 248, 252, 252, 257, 257, 259, 259, 259, 259, 262, 262, 262, 262, 267, 267, 271, 271, 276, 276, 280, 280, 284, 284, 303, 303, 304, 304, 317, 317, 319, 319, 333, 333, 333, 333, 351, 351, 360, 360, 362, 362, 365, 365, 370, 370, 372, 372, 384, 384, 389, 389, 398, 398, 401, 401, 417, 417, 420, 420], "q = (0, 1/2, 1/2)": [164, 164, 165, 165, 177, 177, 184, 184, 185, 185, 188, 188, 191, 191, 196, 196, 196, 196, 199, 199, 202, 202, 205, 205, 207, 207, 209, 209, 218, 218, 219, 219, 223, 223, 226, 226, 227, 227, 231, 231, 236, 236, 238, 238, 245, 245, 247, 247, 251, 251, 252, 252, 254, 254, 255, 255, 259, 259, 263, 263, 264, 264, 269, 269, 272, 272, 276, 276, 281, 281, 282, 282, 302, 302, 305, 305, 316, 316, 320, 320, 332, 332, 334, 334, 351, 351, 361, 361, 362, 362, 365, 365, 370, 370, 372, 372, 384, 384, 388, 388, 399, 399, 400, 400, 417, 417, 420, 420]}, "dispersion_cm-1": {"(ζ, 0, 0)": {"ζ = 0": [0, 0, 0, 72, 93, 108, 110, 114, 114, 129, 137, 139, 143, 150, 153, 154, 157, "…", 395, 399, 401, 403, 405], "ζ = 1/4*": [27, 34, 56, 75, 88, 100, 111, 115, 122, 124, 133, 134, 142, 148, 148, "…", 392, 403, 403, 404, 406], "ζ = 1/2": [53, 53, 68, 68, 109, 109, 111, 111, 120, 120, 126, 126, 137, 137, 137, 137, 154, 154, 176, 176, 178, 178, 180, 180, 186, 186, 194, 194, 197, 197, "…", 379, 379, 386, 386, 388, 388, 405, 405, 406, 406]}, "(0, ζ, 0)": {"ζ = 0": [0, 0, 0, 72, 93, 108, 110, 114, 114, 129, 137, 139, 143, 150, 153, 154, 157, "…", 395, 399, 401, 403, 405], "ζ = 1/4*": [22, 29, 44, 63, 86, 97, 113, 118, 126, 131, 132, 132, 140, 143, 150, 152, "…", 395, 399, 400, 404, 405], "ζ = 1/2": [43, 43, 58, 58, 87, 87, 108, 108, 128, 128, 137, 137, 138, 138, 142, 142, 161, 161, 168, 168, 169, 169, 185, 185, 185, 185, 195, 195, 196, 196, "…", 380, 380, 392, 392, 395, 395, 400, 400, 405, 405]}, "(0, 0, ζ)": {"ζ = 0": [0, 0, 0, 72, 93, 108, 110, 114, 114, 129, 137, 139, 143, 150, 153, 154, 157, "…", 395, 399, 401, 403, 405], "ζ = 1/4*": [112, 118, 134, 134, 139, 141, 147, 152, 152, 159, 160, 160, 165, 167, 168, "…", 399, 399, 403, 404, 407], "ζ = 1/2": [164, 164, 166, 166, 177, 177, 184, 184, 186, 186, 188, 188, 190, 190, 195, 195, 198, 198, 198, 198, 201, 201, 206, 206, 207, 207, 212, 212, 213, 213, "…", 389, 389, 398, 398, 401, 401, 417, 417, 420, 420]}}, "density_of_states": {"bin_width_cm-1": 25, "percent_of_modes": [0, 0, 0, 1, 2, 3, 7, 10, 12, 12, 13, 7, 7, 5, 9, 8, 4]}, "mean_frequency_cm-1": 264, "mean_frequency_by_element_cm-1": {"Ti": 240, "S": 311}, "debye_temperature_of_the_mean_frequency_K": 506, "widest_gap_cm-1": 0, "zero_point_energy_meV_per_atom": 49.1, "vibrational_free_energy_meV_per_atom": {"50 K": 49, "100 K": 48, "200 K": 39, "298 K": 20, "600 K": -76, "1000 K": -263}, "vibrational_entropy_J_per_K_mol_atoms": {"50 K": 0.6, "100 K": 4.1, "200 K": 13.9, "298 K": 22.0, "600 K": 38.1, "1000 K": 50.6}, "isochoric_heat_capacity_J_per_K_mol_atoms": {"50 K": 1.9, "100 K": 9.3, "200 K": 18.5, "298 K": 21.6, "600 K": 24.1, "1000 K": 24.6}, "isochoric_specific_heat_at_298_K_J_per_g_K": 0.508, "mean_on_site_force_constant_N_per_m": {"Ti": 176, "S": 196}, "rms_displacement_along_one_axis_at_298_K_Å": {"Ti": 0.063, "S": 0.064}, "rms_displacement_along_one_axis_at_0_K_Å": {"Ti": 0.04, "S": 0.044}, "rms_displacement_by_axis_at_298_K_Å": {"Ti": {"a": 0.063, "b": 0.063, "c": 0.063}, "S": {"a": 0.063, "b": 0.067, "c": 0.061}}}, "structure": {"cell": {"a": 11.334, "b": 13.992, "c": 3.315}, "sites": [["Ti", "4g", 0.0301, 0.1105, 0], ["Ti", "4g", 0.0893, 0.5793, 0], ["Ti", "4g", 0.3103, 0.7086, 0], ["Ti", "4g", 0.3473, 0.48, 0], ["Ti", "4g", 0.3813, 0.9224, 0], ["Ti", "4g", 0.4113, 0.2433, 0], ["S", "4g", 0.0663, 0.2939, 0], ["S", "4g", 0.1857, 0.8509, 0], ["S", "4g", 0.2541, 0.0889, 0]], "relaxed_in": "r²SCAN", "starting_structure": "a measured one from the Crystallography Open Database"}, "ground_state": {"method": "r²SCAN", "program": "dft", "energy_above_hull_meV_per_atom": 0, "magnetic_order": "none"}, "notes_on_the_results": {"notes": ["The zone's boundary is listed only where a wave doubles the cell. The softest mode there has 75% of its kinetic energy on Ti and 25% on S, and moves the atoms mostly along a.", "The spectrum has no gap wider than 6 cm⁻¹.", "The remaining notes are on the crystal's structure and ground state.", "Learned potentials relaxed some other structures of this formula and put them higher, and DFT didn't calculate them, so one may still be lower."]}, "run_times": {"this_property": ["r²SCAN single point, 147 runs: from 36 s (36 atoms, 80 k-points) to 4.5 min (72 atoms, 40 k-points) on 16 vCPUs, summing to 6.0 h.", "phonopy, phonon spectrum and thermal properties from given force constants (36 atoms): 4 s on 4 vCPUs (Intel Xeon).", "phonopy, phonon density of states from given force constants (36 atoms): 3 s on 4 vCPUs (Intel Xeon).", "phonopy, phonon dispersion from given force constants (36 atoms): 2 s on 4 vCPUs (Intel Xeon).", "Together these used 96 vCPU-hours."]}}